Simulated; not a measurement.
{"property": "binding energies and charge levels of a defect pair", "host": "4H-SiC", "formula": "SiC", "space_group": "P6_3mc", "defect": "O on a site of C next to a vacancy of C", "symbol": "O_C–v_C", "method": "The defects' values and the gaps are calculated by DFT, and not measured. The main ones are the hybrid HSE06's, with r²SCAN's beside them where those were obtained. The program is the DFT code, a plane-wave PAW code, at 420 eV, with one mean-value k-point in each supercell. In every functional the cell is held at r²SCAN's lattice, and the host's sites and the distances between them are r²SCAN's. At each charge r²SCAN relaxed many starts in the small cell (sites, bonds made or broken, spins and random moves), and the best of those in the main cell. HSE06 then relaxed the best few at the charges that might be stable, with further starts where a carrier might settle on one atom. In the main cell the lowest states' energies add r²SCAN's change from that k-point to a 2×2×2 mesh. Charged cells have Kumagai and Oba's correction (Phys. Rev. B 89, 195205), by our own code, with the static permittivity. Band edges are the perfect crystal's in the same functional, a hybrid's from a coarse mesh plus r²SCAN's change to a fine one, and they aren't shifted to the measured gap. As a check of the size, r²SCAN's lowest structures were relaxed again in the large cell. There is no spin–orbit coupling, dispersion term or vibrational energy. Each run's spin is collinear and fixed. Open shells with no net spin were tried only on dangling bonds in a covalent crystal, or where some moments had turned over by themselves. Holes on separate anions were mostly tried only with parallel spins, so their net spin is undecided.", "known_error": "Against 60 measured levels of pairs, most of them in Si and none a deep one in an oxide, this method's HSE06 missed by 0.09 eV on average and by at most 0.42, so close levels or spins may be in the wrong order, and 14 of the 60 came out metastable or at or beyond a band's edge. Against 18 measured binding energies HSE06 missed by 0.21 eV on average and by at most 0.74, nearly always binding too strongly. Other functionals' values weren't checked against measurements. Levels in wide-gap oxides and nitrides are probably less sure, since they move with the share of exact exchange. The large cell moved about 95% of r²SCAN's levels and bindings by 0.09 eV or less, though it tends to move a layered host's further. Searching 61 defects again, with three times the random moves, found a lower state in HSE06 for 5 of them, by 0.2 to 0.5 eV, and at 7 of 183 stable charges.", "definitions": "The two parts are nearest neighbours of their kinds of site, and an interstitial lies beside its partner or on an atom beside it. A binding energy is the separate parts' energy less the pair's, so it's positive where they attract. At a fixed charge the parts share it in the cheapest way that their counted states allow, which may leave a hole (h⁺) or an electron (e⁻) to the crystal. At a given Fermi level each has its own stable charge, and electrons come and go at that level. A neutral defect is the lowest of its neutral state and its charged ones with their carriers given to the crystal, at the band's edge or self-trapped. Each charge has the lowest sites, shape and spin that were found for it, so a level may join states on unlike sites. Levels are thermodynamic. Stable charges, structures and unlabelled values are HSE06's. A level at or just beyond an edge is of a localised state, and may lie inside the real gap, above all where HSE06's is too narrow. Another functional's values are for the same charges, from its own valence band, and may lie outside its own gap. They're left out where no such state was obtained in it, or its lowest isn't counted. A state isn't counted if a carrier has over 30% of its weight spread on the far half of the atoms, so shallow, hydrogen-like levels are missing, and such a donor or acceptor shows as charged across the gap. Nor is one in which the host breaks down at an extreme charge, by joining its anions with more holes than the parts bring or by further atoms leaving their sites, though most that have a milder charge's shape do count, as do most pairs with v_O at +2. Such states weren't searched in full. A state's energy is its cell's less the perfect cell's, with its electrons exchanged at the valence band's top and no reservoir for its atoms. Its nearest atoms are in Å from its middle. An atom's moment is the spin in its share of the cell, which can be a neighbour's dangling bond's. A small v is a vacancy.", "notes_with_values_in_HSE06_unless_they_name_another_method": [], "band_gap_eV": {"HSE06": 3.14, "r2SCAN": 2.6}, "binding_energies": {"at_fixed_charge": [{"reaction": "O_C(+2) + v_C(+2) → O_C–v_C(+4)", "binding_eV": {"HSE06": -1.59, "r2SCAN": -1.6, "r2SCAN_in_the_large_cell": -1.59}}, {"reaction": "O_C(+2) + v_C(0) → O_C–v_C(+2)", "binding_eV": {"HSE06": 1.27, "r2SCAN": 1.29, "r2SCAN_in_the_large_cell": 1.25}}, {"reaction": "O_C(+1) + v_C(0) → O_C–v_C(+1)", "binding_eV": {"HSE06": 2.1, "r2SCAN": 2.12, "r2SCAN_in_the_large_cell": 2.09}}, {"reaction": "O_C(0) + v_C(0) → O_C–v_C(0)", "binding_eV": {"HSE06": 2.74, "r2SCAN": 2.77, "r2SCAN_in_the_large_cell": 2.72}}, {"reaction": "O_C(0) + v_C(-1) → O_C–v_C(-1)", "binding_eV": {"HSE06": 2.44, "r2SCAN": 2.46, "r2SCAN_in_the_large_cell": 2.43}}], "by_fermi_level_in_HSE06": [{"fermi_level": "the valence band's top", "reaction": "O_C(+2) + v_C(+2) → O_C–v_C(+4)", "binding_eV": {"HSE06": -1.59}}, {"fermi_level": "mid-gap", "reaction": "O_C(+2) + v_C(+2) + 3 e⁻ → O_C–v_C(+1)", "binding_eV": {"HSE06": 1.28}}, {"fermi_level": "the conduction band's bottom", "reaction": "O_C(0) + v_C(-2) → O_C–v_C(-1) + e⁻", "binding_eV": {"HSE06": 2.04}}], "between_neutral_defects_in_HSE06": {"binding_eV": {"HSE06": 2.74}, "with_their_carriers_in_the_crystal": []}, "further_apart_in_r2SCAN": {"charge": 2, "about": "Some pairings beyond nearest neighbours, on the nearest pair's kinds of site, each relaxed once at its spin, with no search. A negative energy means that it's bound more strongly.", "pairings": [{"sites_apart_Å": 4.35, "energy_above_the_nearest_pair_eV": {"r2SCAN": 1.19}}, {"sites_apart_Å": 4.35, "energy_above_the_nearest_pair_eV": {"r2SCAN": 1.21}}, {"sites_apart_Å": 4.36, "energy_above_the_nearest_pair_eV": {"r2SCAN": 1.2}}]}}, "stable_charges_in_HSE06": [4, 2, 1, 0, -1], "charge_transition_levels": [{"transition": "(+4/+2)", "above_valence_band_eV": {"HSE06": 0.27, "r2SCAN": -0.12, "r2SCAN_in_the_large_cell": -0.1}, "below_conduction_band_in_HSE06_eV": 2.87}, {"transition": "(+2/+1)", "above_valence_band_eV": {"HSE06": 1.29, "r2SCAN": 0.86, "r2SCAN_in_the_large_cell": 0.84}, "below_conduction_band_in_HSE06_eV": 1.85}, {"transition": "(+1/0)", "above_valence_band_eV": {"HSE06": 1.69, "r2SCAN": 1.31, "r2SCAN_in_the_large_cell": 1.33}, "below_conduction_band_in_HSE06_eV": 1.45}, {"transition": "(0/-1)", "above_valence_band_eV": {"HSE06": 3.02, "r2SCAN": 2.54, "r2SCAN_in_the_large_cell": 2.56}, "below_conduction_band_in_HSE06_eV": 0.12}], "levels_of_metastable_charges_between": [{"transition": "(+4/+3)", "above_valence_band_eV": {"HSE06": 0.28, "r2SCAN": -0.17, "r2SCAN_in_the_large_cell": -0.16}, "below_conduction_band_in_HSE06_eV": 2.86}, {"transition": "(+3/+2)", "above_valence_band_eV": {"HSE06": 0.26, "r2SCAN": -0.07, "r2SCAN_in_the_large_cell": -0.05}, "below_conduction_band_in_HSE06_eV": 2.88}], "parts_alone": {"O_C": {"stable_charges_in_HSE06": [2, 1, 0], "charge_transition_levels": [{"transition": "(+2/+1)", "above_valence_band_eV": {"HSE06": 2.12, "r2SCAN": 1.69, "r2SCAN_in_the_large_cell": 1.68}, "below_conduction_band_in_HSE06_eV": 1.02}, {"transition": "(+1/0)", "above_valence_band_eV": {"HSE06": 2.33, "r2SCAN": 1.97, "r2SCAN_in_the_large_cell": 1.96}, "below_conduction_band_in_HSE06_eV": 0.81}]}, "v_C": {"stable_charges_in_HSE06": [2, 1, 0, -1, -2], "charge_transition_levels": [{"transition": "(+2/+1)", "above_valence_band_eV": {"HSE06": 1.66, "r2SCAN": 1.21, "r2SCAN_in_the_large_cell": 1.21}, "below_conduction_band_in_HSE06_eV": 1.48}, {"transition": "(+1/0)", "above_valence_band_eV": {"HSE06": 1.75, "r2SCAN": 1.45, "r2SCAN_in_the_large_cell": 1.42}, "below_conduction_band_in_HSE06_eV": 1.39}, {"transition": "(0/-1)", "above_valence_band_eV": {"HSE06": 2.72, "r2SCAN": 2.23, "r2SCAN_in_the_large_cell": 2.26}, "below_conduction_band_in_HSE06_eV": 0.42}, {"transition": "(-1/-2)", "above_valence_band_eV": {"HSE06": 2.74, "r2SCAN": 2.35, "r2SCAN_in_the_large_cell": 2.34}, "below_conduction_band_in_HSE06_eV": 0.4}]}}, "states": [{"method": "HSE06, with r²SCAN's change to the finer mesh in its energy", "charge": 4, "stable_for_fermi_levels_eV": [0.0, 0.27], "net_spin_μB": 0, "structure": "One O lies on a 4-fold site of C, with 4 Si at 1.92 to 2.10 Å. A 4-fold site of C is empty, 3.02 Å from the O.", "energy_eV": {"HSE06": -63.831}, "of_which_Kumagai_Oba_correction_eV": 2.262, "nearest_atoms": ["O 0.74 -0.43 1.24", "Si 0.75 -0.43 -0.67", "Si -0.81 0.47 1.94", "Si -2.39 -0.54 -0.56", "Si -0.72 2.35 -0.56", "Si 0.79 -2.38 1.96", "Si 2.47 0.52 1.96", "Si -0.74 0.43 -3.48"], "next_state_found": {"method": "HSE06, with r²SCAN's change to the finer mesh in its energy", "higher_by_eV": {"HSE06": 0.09}, "net_spin_μB": 0, "structure": "One O lies on a 4-fold site of C, with 4 Si at 1.90 to 2.21 Å. A 4-fold site of C is empty, 2.97 Å from the O."}}, {"method": "HSE06, with r²SCAN's change to the finer mesh in its energy", "charge": 3, "stable_for_fermi_levels_eV": null, "net_spin_μB": 1, "structure": "One O lies on a 4-fold site of C, with 3 Si at 1.83 to 1.88 Å. A 4-fold site of C is empty, 3.30 Å from the O. Of the host's other atoms, these have drawn together: Si–Si from 3.08 to 2.58 Å. Its largest moments, in μB, are 0.34 on Si and 0.17 on Si.", "energy_eV": {"HSE06": -63.55}, "of_which_Kumagai_Oba_correction_eV": 1.256}, {"method": "HSE06, with r²SCAN's change to the finer mesh in its energy", "charge": 2, "stable_for_fermi_levels_eV": [0.27, 1.29], "net_spin_μB": 0, "structure": "One O lies 0.31 Å from a 4-fold site of C, with 3 Si at 1.83 to 1.86 Å. A 4-fold site of C is empty, 3.34 Å from the O. Of the host's other atoms, these have drawn together: Si–Si from 3.08 to 2.37 Å.", "energy_eV": {"HSE06": -63.287}, "of_which_Kumagai_Oba_correction_eV": 0.538, "nearest_atoms": ["O -0.76 -0.44 1.42", "Si -0.44 -0.25 -1.41", "Si 0.78 0.45 1.82", "Si -2.34 0.46 1.79", "Si -0.77 -2.26 1.79", "Si 2.34 -0.49 -0.68", "Si 0.75 2.27 -0.69", "Si 0.61 0.35 -3.45"], "next_state_found": {"method": "HSE06, with r²SCAN's change to the finer mesh in its energy", "higher_by_eV": {"HSE06": 0.1}, "net_spin_μB": 0, "structure": "One O lies 0.35 Å from a 4-fold site of C, with 3 Si at 1.84 to 1.85 Å. A 4-fold site of C is empty, 3.36 Å from the O. Of the host's other atoms, these have drawn together: Si–Si from 3.08 to 2.36 Å."}}, {"method": "HSE06, with r²SCAN's change to the finer mesh in its energy", "charge": 1, "stable_for_fermi_levels_eV": [1.29, 1.69], "net_spin_μB": 1, "structure": "One O lies 0.32 Å from a 4-fold site of C, with 3 Si at 1.84 to 1.85 Å. A 4-fold site of C is empty, 3.34 Å from the O. Of the host's other atoms, these have drawn together: Si–Si from 3.08 to 2.34 Å. Its largest moments, in μB, are 0.23 on Si, 0.22 on Si and 0.10 on Si.", "energy_eV": {"HSE06": -61.993}, "of_which_Kumagai_Oba_correction_eV": 0.106, "nearest_atoms": ["O 0.76 -0.44 1.42", "Si 0.27 -0.16 -1.33", "Si -0.80 0.46 1.80", "Si 2.33 0.47 1.79", "Si 0.76 -2.25 1.78", "Si -2.25 -0.54 -0.73", "Si -0.67 2.23 -0.73", "Si -0.64 0.37 -3.42"], "next_state_found": {"method": "HSE06, with r²SCAN's change to the finer mesh in its energy", "higher_by_eV": {"HSE06": 0.04}, "net_spin_μB": 1, "structure": "One O lies 0.36 Å from a 4-fold site of C, with 3 Si at 1.84 to 1.85 Å. A 4-fold site of C is empty, 3.37 Å from the O. Of the host's other atoms, these have drawn together: Si–Si from 3.08 to 2.57 Å and Si–Si from 3.08 to 2.34 Å. Its largest moments, in μB, are 0.30 on Si, 0.17 on Si and 0.10 on Si."}}, {"method": "HSE06, with r²SCAN's change to the finer mesh in its energy", "charge": 0, "stable_for_fermi_levels_eV": [1.69, 3.02], "net_spin_μB": 0, "structure": "One O lies 0.32 Å from a 4-fold site of C, with 3 Si at 1.84 to 1.85 Å. A 4-fold site of C is empty, 3.35 Å from the O. Of the host's other atoms, these have drawn together: Si–Si from 3.08 to 2.31 Å, Si–Si from 3.08 to 2.43 Å and Si–Si from 3.08 to 2.44 Å.", "energy_eV": {"HSE06": -60.301}, "of_which_Kumagai_Oba_correction_eV": 0, "nearest_atoms": ["O 0.76 -0.44 1.42", "Si 0.13 -0.07 -1.29", "Si 2.33 0.47 1.78", "Si -0.80 0.46 1.78", "Si 0.76 -2.25 1.77", "Si -2.19 -0.57 -0.77", "Si -0.62 2.19 -0.77", "Si -0.67 0.38 -3.40"], "next_state_found": {"method": "HSE06, with r²SCAN's change to the finer mesh in its energy", "higher_by_eV": {"HSE06": 0.05}, "net_spin_μB": 0, "structure": "One O lies 0.36 Å from a 4-fold site of C, with 3 Si at 1.83 to 1.85 Å. A 4-fold site of C is empty, 3.38 Å from the O. Of the host's other atoms, these have drawn together: Si–Si from 3.08 to 2.30 Å, Si–Si from 3.08 to 2.44 Å and Si–Si from 3.08 to 2.42 Å."}}, {"method": "HSE06, with r²SCAN's change to the finer mesh in its energy", "charge": -1, "stable_for_fermi_levels_eV": [3.02, 3.14], "net_spin_μB": 1, "structure": "One O lies 0.40 Å from a 4-fold site of C, with 3 Si at 1.80 to 1.85 Å. A 4-fold site of C is empty, 3.43 Å from the O. Of the host's other atoms, these have drawn together: Si–Si from 3.08 to 2.30 Å, Si–Si from 3.08 to 2.42 Å and Si–Si from 3.08 to 2.41 Å. Its largest moments, in μB, are 0.17 on Si, 0.12 on Si and 0.11 on Si.", "energy_eV": {"HSE06": -57.283}, "of_which_Kumagai_Oba_correction_eV": 0.216, "nearest_atoms": ["O 0.00 -1.07 -1.34", "Si 0.00 1.25 0.28", "Si 0.00 -0.76 -3.11", "Si 1.52 0.22 1.85", "Si -1.52 0.21 1.85", "Si 1.57 -1.65 -0.55", "Si -1.57 -1.65 -0.55", "Si 0.00 2.91 1.87"], "next_state_found": {"method": "HSE06, with r²SCAN's change to the finer mesh in its energy", "higher_by_eV": {"HSE06": 0.08}, "net_spin_μB": 1, "structure": "One O lies 0.37 Å from a 4-fold site of C, with 3 Si at 1.80 to 1.86 Å. A 4-fold site of C is empty, 3.40 Å from the O. Of the host's other atoms, these have drawn together: Si–Si from 3.08 to 2.42 Å, Si–Si from 3.08 to 2.42 Å and Si–Si from 3.08 to 2.31 Å. Its largest moments, in μB, are 0.15 on Si, 0.11 on Si and 0.11 on Si."}}, {"method": "HSE06, with r²SCAN's change to the finer mesh in its energy", "charge": -2, "stable_for_fermi_levels_eV": null, "net_spin_μB": 0, "structure": "One O lies 0.43 Å from a 4-fold site of C, with 3 Si at 1.78 to 1.85 Å. A 4-fold site of C is empty, 3.47 Å from the O. Of the host's other atoms, these have drawn together: Si–Si from 3.08 to 2.43 Å, Si–Si from 3.08 to 2.30 Å and Si–Si from 3.08 to 2.43 Å.", "energy_eV": {"HSE06": -53.991}, "of_which_Kumagai_Oba_correction_eV": 0.745}, {"method": "HSE06, with r²SCAN's change to the finer mesh in its energy", "charge": -3, "stable_for_fermi_levels_eV": null, "net_spin_μB": 1, "structure": "One O lies 0.41 Å from a 4-fold site of C, with 3 Si at 1.80 to 1.86 Å. A 4-fold site of C is empty, 3.45 Å from the O. Of the host's other atoms, these have drawn together: Si–Si from 3.08 to 2.47 Å, Si–Si from 3.08 to 2.49 Å and Si–Si from 3.08 to 2.32 Å. No atom near it has a moment of 0.1 μB.", "energy_eV": {"HSE06": -49.916}, "of_which_Kumagai_Oba_correction_eV": 1.508}], "search": {"charges_tried": [-4, -3, -2, -1, 0, 1, 2, 3, 4, 5, 6], "r2SCAN_relaxations_in_the_small_cell": 647, "r2SCAN_relaxations_in_the_main_cell": 111, "HSE06_relaxations": 40}, "host_crystal": {"lattice": "relaxed in r²SCAN", "primitive_cell_Å": ["3.0775 0.0000 0.0000", "-1.5388 2.6652 0.0000", "0.0000 0.0000 10.0765"], "atoms_Å": ["Si 0.0000 0.0000 10.0762", "Si 0.0000 0.0000 5.0380", "Si 0.0000 1.7768 2.5194", "Si 1.5388 0.8884 7.5577", "C 0.0000 0.0000 1.8885", "C 0.0000 0.0000 6.9268", "C 0.0000 1.7768 4.4143", "C 1.5388 0.8884 9.4526"], "static_permittivity_in_r2SCAN_xx_yy_zz": [9.7, 9.7, 10.4], "supercells": {"small": {"atoms": 96, "nearest_image_Å": 10.7}, "main": {"atoms": 160, "nearest_image_Å": 12.3, "matrix": [[0, 4, 0], [2, -1, -1], [-5, -2, 0]], "k_point": [0.188, 0.145, 0.25]}, "large": {"atoms": 320, "nearest_image_Å": 15.9}}}, "run_times": ["search of many r²SCAN relaxations, four at a time, in the small cell, 16 runs (95 to 96 atoms): 585 to 1,281 s each on 16 vCPUs (AMD EPYC).", "r²SCAN relaxation, in the main cell, 115 runs: 26 to 177 s each on 8 vCPUs (AMD EPYC).", "HSE06 band edges, in the primitive cell (8 atoms): 8 s on 32 vCPUs (AMD EPYC).", "r²SCAN band edges, in the primitive cell, 2 runs (8 atoms): 6 to 10 s each on 32 vCPUs (AMD EPYC).", "HSE06 relaxation, in the main cell, 41 runs: 5 to 14 s each on one H100.", "r²SCAN single point, in the main cell on 2×2×2 k-points, 59 runs: 31 to 97 s each on 16 vCPUs (AMD EPYC).", "r²SCAN single point, in the main cell, 22 runs: 22 to 61 s each on 8 vCPUs (AMD EPYC).", "r²SCAN relaxation, in the large cell: 31 s on 32 vCPUs (AMD EPYC).", "r²SCAN relaxation, in the large cell, 7 runs: 4 to 8 s each on one H100."]}